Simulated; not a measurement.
{"material": "amorphous SiO₂/largely crystalline HfO₂ with an oxide layer of 50% In and 50% Th", "family": "dipole layers between amorphous silica and largely crystalline hafnia", "design": {"dopant": "Th", "codopant": "In", "share": 50}, "added_cations_1e14_per_cm2": {"In": 3.63, "Th": 3.63}, "method": "Learned potentials made this structure. NEP89 quenched the two films, and PET-MAD relaxed them, and then, with every mass set to 25 u, melted the middle of the stack at 5000 K, held it at 3200 K for 4.5 ps, cooled it to 1400 K in 9 ps and then to 100 K, and relaxed it. r²SCAN at 500 eV (PAW, Γ point, dipole correction) then relaxed it for up to 12 steps, towards 0.12 eV/Å. Atoms tagged 0 stayed where the potentials put them, and those tagged 2 moved as one body. The undoped stacks' and crystalline oxides' values were calculated beforehand in the DFT code, with the same PAW files. A threshold shift is the vacuum step of a blank, which is the same stack with a layer of HfO₂, less this stack's.", "check_against_measurements": "This method missed its check: for six elements, differences between mean shifts were 0.32 V off, where 0.25 was allowed and predicting no change gives 0.44. That supports a large change's direction, and not its size. The other quantities are unchecked. No measured shift was compared for In. No measured shift was compared for Th.", "limits": "There is no silicon channel, gate metal or fixed charge, and the layer was put at the interface by hand. The potentials have no explicit long-range electrostatics. PET-MAD's energies favour large dipoles more than r²SCAN's do, so it probably exaggerates differences between layers. The slab's free faces can set its gap. The melt's height is fixed by an assumed volume for each oxide, which the added thickness mostly repeats.", "note": "This is one small glass. Its step scatters from glass to glass by 0.6 to 1.2 V, depending on the layer, so only the mean of many is a prediction. A state's shares are as the DFT code divides it among the atoms, and another division would give other shares.", "zero_of_the_shifts": "The blank only adds HfO₂ to HfO₂, which should shift nothing, yet its vacuum step lies 0.26 ± 0.05 V from that of the stack with no layer, for an unknown cause. So the zero of these shifts is unsure by about that much, and those from the blank were mostly more negative than the measured ones. This layer's mean shift is negative from the blank and positive from the stack with no layer, so the calculation doesn't show which way it moves a threshold.", "threshold_shift_of_all_cells_V": {"mean": -0.2, "standard_error": 0.065, "cells": 126, "mean_from_the_stack_with_no_layer": 0.063}, "r2SCAN": {"vacuum_step_hafnia_less_silica_eV": -1.557, "slab_gap_eV": 3.155, "highest_filled_state_shares": {"O": 0.95, "Si": 0.01, "Hf": 0.01, "In": 0.01, "Th": 0.02}, "lowest_empty_state_shares": {"O": 0.53, "Si": 0.03, "Hf": 0.03, "In": 0.38, "Th": 0.02}, "threshold_shift_V": -0.301, "largest_force_left_eV_per_angstrom": 0.523, "dopants": {"In": {"effective_coordination_number": 4.12, "oxygen_bond_angstrom": 2.084, "share_of_its_oxygens_on_Si": 0.6, "share_of_its_oxygens_on_Hf": 0.4}, "Th": {"effective_coordination_number": 6.43, "oxygen_bond_angstrom": 2.375, "share_of_its_oxygens_on_Si": 0.27, "share_of_its_oxygens_on_Hf": 0.68}}, "Si_O_Si_bridges": 41, "oxygens_on_one_Si": 15, "O_O_bonds": 0}, "structure_from_the_learned_potentials": {"cell_angstrom": [10.5, 10.5, 29.0], "elements": "O O Si O Si O O O O O Si Si O O O O O O O Si O O Si O O O O O Si O O O O Si O Si O Si O O Si O O O Si O O O Si O Si Si Si Si Si O O O O O O O O O Si Si Si Si O Si O Si Hf O O O Hf Hf O O O O O O Hf Hf O O O O O O O O O O O O O O O Hf Hf O O Hf Hf O O Hf Hf O O O Hf O O Hf Hf Hf O Hf O O O O O Hf O O Hf Hf O Hf O O O O Hf Hf O O Hf Hf O In O In O In In O Th O O O O O O O O O Th O Th Th", "tags": "0001001101111000001110110011010100000101011001001011111111001111100000001122122121212221211112212222221121111222212211221121211222112111121211121111111111111111111111", "positions_angstrom": [[3.497, 2.172, 6.173], [4.709, 10.22, 8.5], [0.591, 2.062, 8.534], [7.389, 2.571, 9.2], [2.102, 1.363, 6.183], [1.678, 7.81, 5.075], [1.081, 1.941, 10.086], [6.061, 0.048, 10.874], [9.574, 1.588, 8.191], [8.568, 0.733, 10.519], [6.02, 3.4, 9.091], [4.488, 4.732, 11.491], [5.375, 4.994, 12.834], [1.025, 2.388, 5.517], [9.637, 4.157, 6.266], [4.038, 8.484, 5.727], [7.383, 0.137, 8.142], [5.687, 0.768, 6.333], [1.898, 9.557, 14.461], [2.017, 3.525, 13.104], [0.38, 3.466, 12.869], [10.448, 8.305, 8.808], [4.656, 10.184, 10.126], [5.354, 3.765, 10.504], [1.365, 6.654, 7.455], [8.922, 6.267, 7.886], [7.771, 8.226, 9.401], [2.272, 7.676, 9.723], [2.509, 8.99, 5.833], [8.223, 9.161, 11.915], [2.26, 10.498, 5.308], [3.44, 0.605, 10.624], [4.19, 7.248, 8.103], [8.236, 1.189, 9.01], [9.948, 6.637, 5.54], [6.011, 10.142, 7.474], [7.526, 5.428, 5.846], [3.854, 7.346, 9.709], [5.747, 3.474, 6.247], [1.659, 6.927, 15.602], [4.978, 2.168, 6.787], [6.602, 7.139, 11.684], [1.214, 0.696, 16.468], [4.911, 2.234, 8.43], [9.001, 5.64, 6.394], [4.499, 8.602, 10.537], [5.216, 6.1, 6.207], [1.629, 1.094, 7.731], [1.933, 1.031, 11.149], [0.963, 3.523, 7.894], [2.133, 6.717, 14.0], [9.146, 7.358, 9.063], [8.43, 7.563, 15.104], [7.127, 1.643, 14.412], [7.857, 7.811, 11.01], [4.185, 6.048, 10.58], [9.168, 6.839, 10.668], [1.143, 10.176, 11.479], [6.573, 4.87, 8.3], [2.074, 9.091, 7.385], [6.998, 8.028, 14.504], [2.906, 3.049, 14.553], [7.312, 0.981, 12.932], [8.26, 2.806, 14.619], [7.525, 0.135, 11.603], [6.244, 4.941, 6.693], [4.938, 7.596, 6.735], [1.471, 7.997, 8.381], [6.199, 8.6, 7.007], [1.042, 6.544, 5.856], [1.518, 5.007, 5.572], [0.704, 3.779, 6.292], [9.758, 9.01, 19.786], [4.815, 10.358, 20.205], [6.406, 6.432, 22.11], [9.906, 3.909, 21.92], [4.909, 1.064, 18.447], [8.156, 5.316, 22.402], [8.152, 9.196, 23.856], [8.652, 5.932, 15.183], [6.406, 3.907, 21.918], [10.182, 4.879, 18.111], [2.906, 6.431, 22.112], [8.236, 5.056, 20.176], [4.655, 5.317, 22.402], [1.154, 0.069, 22.388], [8.159, 6.757, 23.922], [2.395, 8.424, 18.011], [9.905, 1.188, 22.102], [4.636, 0.345, 16.534], [8.132, 10.336, 20.256], [6.546, 2.315, 18.158], [4.688, 5.088, 20.227], [4.653, 9.197, 23.86], [4.656, 6.756, 23.925], [1.111, 4.998, 20.366], [6.403, 9.16, 21.906], [4.654, 3.943, 23.871], [9.906, 6.434, 22.1], [4.654, 1.501, 23.917], [9.906, 9.163, 21.904], [6.406, 7.906, 23.493], [4.688, 6.25, 18.086], [4.67, 7.828, 19.599], [2.906, 9.157, 21.906], [6.374, 3.784, 19.757], [9.988, 3.746, 19.804], [2.29, 2.924, 17.959], [1.224, 7.452, 12.922], [1.154, 5.317, 22.401], [9.906, 7.904, 23.487], [1.156, 3.943, 23.873], [1.155, 1.5, 23.919], [8.003, 7.816, 19.693], [2.906, 7.906, 23.493], [2.905, 1.184, 22.101], [6.395, 5.185, 18.241], [0.394, 9.314, 13.094], [9.906, 2.65, 23.5], [6.405, 2.65, 23.498], [9.767, 8.272, 14.586], [1.112, 1.24, 18.531], [8.154, 3.943, 23.874], [1.116, 2.462, 20.127], [2.904, 3.907, 21.917], [9.853, 10.293, 18.231], [2.983, 0.428, 18.652], [4.654, 0.068, 22.386], [1.151, 6.756, 23.922], [6.405, 1.184, 22.104], [6.353, 8.908, 19.832], [2.805, 3.937, 19.783], [8.155, 1.501, 23.921], [3.016, 9.2, 19.68], [1.11, 10.033, 20.169], [8.235, 8.134, 16.634], [6.547, 10.165, 18.206], [1.154, 9.196, 23.859], [8.178, 1.198, 18.666], [8.155, 0.07, 22.387], [5.001, 9.59, 14.286], [5.456, 7.789, 17.04], [6.168, 9.367, 16.043], [2.905, 2.65, 23.496], [7.433, 0.532, 15.589], [5.374, 7.763, 13.156], [2.243, 1.809, 12.577], [9.612, 4.428, 14.125], [8.15, 2.554, 20.103], [10.022, 1.624, 15.428], [4.809, 4.183, 14.599], [4.552, 2.655, 19.658], [8.514, 6.233, 18.066], [9.802, 2.278, 18.141], [0.151, 3.53, 15.696], [10.342, 7.663, 18.477], [1.844, 5.089, 13.998], [4.27, 5.076, 16.33], [3.716, 6.931, 13.872], [5.591, 2.224, 14.51], [2.846, 5.486, 18.424], [10.063, 0.385, 13.906], [3.394, 0.679, 14.69], [3.067, 4.104, 11.952], [1.874, 4.63, 16.517], [0.765, 8.797, 16.575]]}, "structure_after_r2SCAN": {"cell_angstrom": [10.5, 10.5, 29.0], "elements": "O O Si O Si O O O O O Si Si O O O O O O O Si O O Si O O O O O Si O O O O Si O Si O Si O O Si O O O Si O O O Si O Si Si Si Si Si O O O O O O O O O Si Si Si Si O Si O Si Hf O O O Hf Hf O O O O O O Hf Hf O O O O O O O O O O O O O O O Hf Hf O O Hf Hf O O Hf Hf O O O Hf O O Hf Hf Hf O Hf O O O O O Hf O O Hf Hf O Hf O O O O Hf Hf O O Hf Hf O In O In O In In O Th O O O O O O O O O Th O Th Th", "tags": "0001001101111000001110110011010100000101011001001011111111001111100000001122122121212221211112212222221121111222212211221121211222112111121211121111111111111111111111", "positions_angstrom": [[3.497, 2.172, 6.173], [4.709, 10.22, 8.5], [0.591, 2.062, 8.534], [7.42, 2.58, 9.163], [2.102, 1.363, 6.183], [1.678, 7.81, 5.075], [1.028, 1.881, 10.085], [5.912, 0.16, 10.861], [9.574, 1.588, 8.191], [8.501, 0.675, 10.504], [6.05, 3.391, 9.059], [4.452, 4.631, 11.395], [5.208, 5.016, 12.782], [1.025, 2.388, 5.517], [9.637, 4.157, 6.266], [4.038, 8.484, 5.727], [7.383, 0.137, 8.142], [5.687, 0.768, 6.333], [1.999, 9.312, 14.146], [2.107, 3.346, 12.961], [0.499, 3.475, 12.589], [10.448, 8.305, 8.808], [4.582, 10.128, 10.109], [5.469, 3.763, 10.494], [1.365, 6.654, 7.455], [8.922, 6.267, 7.886], [7.732, 8.171, 9.346], [2.281, 7.705, 9.719], [2.509, 8.99, 5.833], [7.918, 9.087, 11.851], [2.26, 10.498, 5.308], [3.266, 0.395, 10.575], [4.19, 7.248, 8.103], [8.236, 1.189, 9.01], [9.948, 6.637, 5.54], [6.011, 10.142, 7.474], [7.526, 5.428, 5.846], [3.843, 7.305, 9.697], [5.747, 3.474, 6.247], [1.451, 6.701, 15.266], [4.978, 2.168, 6.787], [6.602, 6.891, 11.561], [1.548, 0.511, 16.215], [4.911, 2.234, 8.43], [9.001, 5.64, 6.394], [4.549, 8.532, 10.526], [5.216, 6.1, 6.207], [1.629, 1.094, 7.731], [1.783, 0.868, 11.107], [0.963, 3.523, 7.894], [2.255, 6.548, 13.812], [9.146, 7.365, 9.046], [8.463, 7.143, 14.647], [7.197, 1.473, 14.381], [7.792, 7.716, 10.947], [4.076, 5.963, 10.53], [9.186, 6.863, 10.64], [0.906, 10.061, 11.392], [6.573, 4.87, 8.3], [2.074, 9.091, 7.385], [6.917, 7.631, 14.492], [3.038, 2.815, 14.366], [7.341, 0.935, 12.869], [8.458, 2.49, 14.587], [7.395, 0.094, 11.53], [6.244, 4.941, 6.693], [4.938, 7.596, 6.735], [1.471, 7.997, 8.381], [6.199, 8.6, 7.007], [1.042, 6.544, 5.856], [1.518, 5.007, 5.572], [0.704, 3.779, 6.292], [9.897, 8.705, 19.501], [5.006, 10.036, 19.876], [6.556, 6.107, 21.788], [10.056, 3.584, 21.598], [5.067, 0.806, 18.224], [8.305, 4.992, 22.08], [8.301, 8.871, 23.534], [8.533, 5.524, 14.934], [6.555, 3.583, 21.596], [10.265, 4.615, 17.744], [3.055, 6.107, 21.79], [8.387, 4.764, 19.848], [4.805, 4.993, 22.08], [1.304, -0.256, 22.066], [8.308, 6.432, 23.6], [2.447, 8.373, 17.652], [10.054, 0.864, 21.78], [4.69, -0.034, 16.393], [8.295, 10.036, 19.928], [6.701, 2.034, 17.898], [4.894, 4.828, 19.889], [4.802, 8.872, 23.538], [4.805, 6.431, 23.603], [1.226, 4.715, 20.048], [6.552, 8.835, 21.585], [4.803, 3.618, 23.549], [10.055, 6.11, 21.778], [4.803, 1.176, 23.595], [10.055, 8.838, 21.583], [6.556, 7.582, 23.171], [4.872, 5.923, 17.975], [4.672, 7.539, 19.374], [3.055, 8.833, 21.584], [6.579, 3.477, 19.446], [10.117, 3.524, 19.471], [2.392, 2.755, 17.675], [1.494, 7.259, 12.611], [1.304, 4.992, 22.079], [10.055, 7.58, 23.165], [1.306, 3.618, 23.551], [1.304, 1.176, 23.597], [8.154, 7.519, 19.423], [3.055, 7.581, 23.171], [3.054, 0.859, 21.779], [6.572, 4.826, 17.924], [0.415, 8.921, 12.907], [10.055, 2.326, 23.178], [6.554, 2.325, 23.176], [9.527, 7.56, 13.55], [1.283, 0.956, 18.256], [8.303, 3.618, 23.553], [1.19, 2.184, 19.796], [3.053, 3.583, 21.595], [10.033, 10.017, 17.939], [3.137, 0.292, 18.532], [4.803, -0.257, 22.064], [1.3, 6.431, 23.6], [6.554, 0.859, 21.782], [6.453, 8.542, 19.393], [2.943, 3.652, 19.479], [8.304, 1.176, 23.599], [3.119, 8.954, 19.366], [1.232, 9.752, 19.882], [8.842, 7.818, 16.092], [6.728, 9.94, 17.91], [1.303, 8.871, 23.537], [8.335, 0.892, 18.351], [8.304, -0.254, 22.065], [5.146, 9.456, 14.095], [6.127, 7.52, 17.294], [6.251, 9.177, 15.839], [3.054, 2.325, 23.174], [7.454, 0.274, 15.464], [5.377, 7.53, 13.031], [2.122, 1.58, 12.552], [9.659, 4.147, 13.917], [8.377, 2.249, 19.765], [10.159, 1.365, 15.419], [4.832, 4.006, 14.496], [4.706, 2.412, 19.388], [8.58, 6.038, 17.705], [9.927, 1.955, 17.644], [0.435, 3.265, 15.307], [10.45, 7.367, 18.19], [2.204, 4.914, 13.78], [4.337, 4.999, 16.182], [3.756, 6.994, 14.037], [5.72, 2.125, 14.567], [2.962, 5.293, 18.264], [10.097, -0.42, 14.419], [3.41, 0.442, 14.54], [3.14, 3.751, 11.719], [1.898, 4.557, 16.361], [0.714, 8.644, 16.249]]}, "run_times": ["melt and quench of 2 cells with the learned potential PET-MAD, 64 runs (166 atoms): 2,127 to 7,478 s each on 4 vCPUs (AMD EPYC, Intel Xeon).", "r²SCAN relaxation, 128 runs (166 atoms): 109 to 1,569 s each on 16 vCPUs (AMD EPYC, Intel Xeon).", "HSE06 single point, 4 runs (166 atoms): 486 to 1,029 s each on 16 vCPUs (AMD EPYC, Intel Xeon)."]}